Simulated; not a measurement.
{"material": "amorphous SiO₂/largely crystalline HfO₂ with an oxide layer of 50% Nb and 50% W", "family": "dipole layers between amorphous silica and largely crystalline hafnia", "design": {"dopant": "W", "codopant": "Nb", "share": 50}, "added_cations_1e14_per_cm2": {"Nb": 3.63, "W": 3.63}, "method": "Learned potentials made this structure. NEP89 quenched the two films, and PET-MAD relaxed them, and then, with every mass set to 25 u, melted the middle of the stack at 5000 K, held it at 3200 K for 4.5 ps, cooled it to 1400 K in 9 ps and then to 100 K, and relaxed it. r²SCAN at 500 eV (PAW, Γ point, dipole correction) then relaxed it for up to 12 steps, towards 0.12 eV/Å. Atoms tagged 0 stayed where the potentials put them, and those tagged 2 moved as one body. The undoped stacks' and crystalline oxides' values were calculated beforehand in the DFT code, with the same PAW files. A threshold shift is the vacuum step of a blank, which is the same stack with a layer of HfO₂, less this stack's.", "check_against_measurements": "This method missed its check: for six elements, differences between mean shifts were 0.32 V off, where 0.25 was allowed and predicting no change gives 0.44. That supports a large change's direction, and not its size. The other quantities are unchecked. No measured shift was compared for Nb. No measured shift was compared for W.", "limits": "There is no silicon channel, gate metal or fixed charge, and the layer was put at the interface by hand. The potentials have no explicit long-range electrostatics. PET-MAD's energies favour large dipoles more than r²SCAN's do, so it probably exaggerates differences between layers. The slab's free faces can set its gap. The melt's height is fixed by an assumed volume for each oxide, which the added thickness mostly repeats.", "note": "This is one small glass. Its step scatters from glass to glass by 0.6 to 1.2 V, depending on the layer, so only the mean of many is a prediction. A state's shares are as the DFT code divides it among the atoms, and another division would give other shares.", "zero_of_the_shifts": "The blank only adds HfO₂ to HfO₂, which should shift nothing, yet its vacuum step lies 0.26 ± 0.05 V from that of the stack with no layer, for an unknown cause. So the zero of these shifts is unsure by about that much, and those from the blank were mostly more negative than the measured ones. This layer's mean shift is negative from the blank and positive from the stack with no layer, so the calculation doesn't show which way it moves a threshold.", "threshold_shift_of_all_cells_V": {"mean": -0.251, "standard_error": 0.067, "cells": 125, "mean_from_the_stack_with_no_layer": 0.015}, "r2SCAN": {"vacuum_step_hafnia_less_silica_eV": -0.977, "slab_gap_eV": 2.988, "highest_filled_state_shares": {"O": 0.95, "Si": 0.0, "Hf": 0.05, "W": 0.0, "Nb": 0.0}, "lowest_empty_state_shares": {"O": 0.36, "Si": 0.02, "Hf": 0.01, "W": 0.41, "Nb": 0.21}, "threshold_shift_V": -0.877, "largest_force_left_eV_per_angstrom": 0.406, "dopants": {"Nb": {"effective_coordination_number": 4.69, "oxygen_bond_angstrom": 1.929, "share_of_its_oxygens_on_Si": 0.0, "share_of_its_oxygens_on_Hf": 0.47}, "W": {"effective_coordination_number": 4.38, "oxygen_bond_angstrom": 1.83, "share_of_its_oxygens_on_Si": 0.22, "share_of_its_oxygens_on_Hf": 0.17}}, "Si_O_Si_bridges": 46, "oxygens_on_one_Si": 4, "O_O_bonds": 0}, "structure_from_the_learned_potentials": {"cell_angstrom": [10.5, 10.5, 30.0], "elements": "O O O O O O O O O O Si O O Si O Si O Si Si Si O O Si O Si Si O O O O O O O O O Si Si Si Si O O O O Si Si Si Si O O O O O O Si O Si Si Si O Si Si O O O Si O O O O O O O Hf O O Hf O O O Hf Hf O Hf O Hf Hf Hf Hf O Hf O O Hf O O O Hf Hf Hf O O O O O O O O O O O O Hf Hf O Hf Hf O O O Hf O O Hf O O O O O Hf O O O O O O Hf O O Hf O O O O Hf O O O W O O O O Nb O W Nb O O Nb O O O O O O O O O W O W O O Nb", "tags": "000000101001100110010111001110000001011111110011010100101011101010111111111211222211112211212122112222211112221211221211111121212122122122112222111111111111111111111111111111", "positions_angstrom": [[5.554, 1.892, 6.132], [6.562, 4.452, 5.624], [10.26, 9.547, 7.57], [0.335, 1.472, 8.688], [4.855, 10.169, 7.497], [3.696, 0.195, 5.156], [9.513, 4.568, 11.39], [0.95, 10.071, 5.243], [1.434, 9.128, 12.723], [6.982, 8.707, 7.598], [5.445, 3.518, 6.427], [3.457, 7.8, 13.551], [4.718, 1.031, 11.324], [2.313, 3.588, 6.06], [0.058, 5.784, 7.835], [3.597, 7.048, 9.534], [2.27, 5.382, 12.428], [0.138, 5.9, 6.221], [1.889, 1.726, 8.292], [4.443, 7.844, 12.299], [4.656, 7.613, 8.402], [2.096, 7.054, 8.905], [1.144, 5.565, 13.596], [7.881, 3.669, 9.551], [2.177, 0.62, 5.616], [10.296, 10.442, 8.898], [6.971, 4.326, 11.946], [2.043, 0.916, 11.799], [8.626, 2.162, 11.516], [8.821, 9.131, 5.539], [3.919, 3.954, 5.969], [5.776, 3.847, 8.017], [0.394, 7.495, 5.871], [2.238, 0.575, 7.225], [6.264, 9.827, 5.356], [5.726, 10.251, 11.303], [7.304, 8.705, 5.984], [3.26, 1.666, 11.02], [0.817, 6.087, 9.226], [10.411, 6.394, 12.93], [8.867, 0.136, 9.658], [6.401, 5.805, 9.921], [3.647, 7.968, 10.876], [2.67, 4.701, 10.996], [7.601, 5.665, 6.067], [6.919, 4.729, 8.82], [8.655, 0.592, 11.221], [5.256, 9.221, 12.439], [7.612, 5.646, 7.689], [3.791, 5.538, 10.154], [9.173, 5.46, 5.62], [9.926, 0.067, 12.076], [2.057, 3.175, 7.608], [10.387, 9.056, 6.027], [0.826, 9.801, 10.044], [5.102, 0.3, 6.013], [6.674, 5.879, 11.526], [5.566, 8.991, 8.362], [1.382, 4.748, 9.991], [0.941, 10.232, 11.621], [8.229, 3.636, 11.143], [7.103, 7.134, 5.53], [5.453, 6.568, 12.306], [1.957, 2.213, 5.194], [9.558, 6.171, 11.582], [1.336, 4.87, 5.71], [5.782, 9.548, 9.849], [8.048, 6.743, 11.75], [3.231, 3.241, 11.374], [10.287, 6.805, 10.271], [2.968, 1.541, 9.45], [7.232, 0.084, 11.73], [4.762, 2.943, 19.509], [5.04, 7.564, 17.414], [8.298, 9.61, 20.949], [1.291, 7.188, 23.311], [6.987, 6.593, 18.93], [8.21, 6.891, 21.206], [8.29, 5.823, 24.787], [10.041, 4.523, 24.416], [4.793, 1.939, 23.314], [4.793, 5.82, 24.784], [10.043, 5.452, 20.788], [3.0, 3.944, 19.256], [1.175, 2.947, 19.472], [8.419, 8.091, 19.556], [6.539, 9.772, 24.413], [6.544, 4.527, 24.414], [8.29, 4.361, 20.957], [6.566, 0.175, 20.662], [6.539, 8.3, 23.022], [10.044, 4.131, 19.23], [1.29, 1.938, 23.316], [1.296, 9.585, 20.954], [1.29, 8.628, 24.836], [8.289, 0.57, 24.791], [4.622, 8.157, 19.306], [10.034, 0.277, 20.72], [10.039, 9.774, 24.414], [3.042, 3.049, 23.03], [10.041, 3.05, 23.028], [8.288, 8.629, 24.834], [4.794, 3.38, 24.841], [2.952, 9.372, 18.964], [2.776, 1.381, 19.03], [4.938, 6.943, 20.991], [1.282, 4.346, 21.004], [4.787, 0.57, 24.786], [10.041, 8.299, 23.024], [3.041, 8.301, 23.024], [1.122, 0.104, 17.241], [8.29, 7.188, 23.309], [3.019, 5.452, 20.731], [10.077, 6.866, 19.418], [4.79, 7.188, 23.31], [3.042, 4.523, 24.416], [1.325, 1.65, 21.156], [1.292, 5.819, 24.785], [2.982, 6.844, 19.275], [6.561, 5.457, 20.691], [2.698, 4.412, 15.761], [6.712, 9.122, 16.185], [1.293, 8.049, 19.522], [1.335, 6.866, 21.232], [8.292, 3.38, 24.841], [6.612, 9.191, 19.02], [10.038, 5.771, 22.829], [1.579, 6.656, 14.761], [8.291, 1.937, 23.316], [4.775, 1.648, 21.054], [1.29, 3.377, 24.844], [3.033, 0.522, 22.83], [8.183, 1.633, 21.096], [3.041, 5.772, 22.83], [10.036, 0.521, 22.831], [2.972, 0.198, 20.718], [4.79, 8.628, 24.837], [6.538, 0.522, 22.83], [8.38, 2.96, 19.381], [4.753, 9.65, 20.791], [1.288, 0.569, 24.788], [6.542, 5.772, 22.826], [6.544, 3.05, 23.027], [3.039, 9.775, 24.414], [2.767, 9.411, 15.57], [6.506, 3.86, 19.322], [2.667, 1.71, 15.637], [4.244, 3.843, 16.382], [6.7, 1.55, 16.056], [0.748, 4.134, 14.242], [0.939, 3.087, 17.288], [0.927, 7.959, 17.47], [3.031, 0.514, 17.257], [10.074, 9.374, 19.146], [6.798, 0.189, 17.156], [7.416, 3.786, 15.782], [10.449, 1.668, 15.141], [7.156, 5.791, 15.972], [6.825, 7.271, 17.041], [8.649, 7.968, 17.406], [0.182, 8.967, 15.104], [4.743, 10.364, 17.315], [4.774, 4.402, 20.995], [5.474, 3.72, 15.079], [8.28, 3.318, 17.339], [8.494, 3.653, 14.47], [4.897, 4.976, 17.493], [6.578, 1.271, 18.888], [1.867, 8.464, 14.407], [4.315, 2.348, 17.446], [1.142, 2.803, 15.56], [8.588, 0.076, 17.287], [10.027, 1.623, 19.278], [10.276, 9.263, 16.996]]}, "structure_after_r2SCAN": {"cell_angstrom": [10.5, 10.5, 30.0], "elements": "O O O O O O O O O O Si O O Si O Si O Si Si Si O O Si O Si Si O O O O O O O O O Si Si Si Si O O O O Si Si Si Si O O O O O O Si O Si Si Si O Si Si O O O Si O O O O O O O Hf O O Hf O O O Hf Hf O Hf O Hf Hf Hf Hf O Hf O O Hf O O O Hf Hf Hf O O O O O O O O O O O O Hf Hf O Hf Hf O O O Hf O O Hf O O O O O Hf O O O O O O Hf O O Hf O O O O Hf O O O W O O O O Nb O W Nb O O Nb O O O O O O O O O W O W O O Nb", "tags": "000000101001100110010111001110000001011111110011010100101011101010111111111211222211112211212122112222211112221211221211111121212122122122112222111111111111111111111111111111", "positions_angstrom": [[5.554, 1.892, 6.132], [6.562, 4.452, 5.624], [10.26, 9.547, 7.57], [0.335, 1.472, 8.688], [4.855, 10.169, 7.497], [3.696, 0.195, 5.156], [9.593, 4.635, 11.389], [0.95, 10.071, 5.243], [1.546, 9.072, 12.583], [6.982, 8.707, 7.598], [5.445, 3.518, 6.427], [3.54, 7.728, 13.485], [4.629, 0.963, 11.358], [2.313, 3.588, 6.06], [0.058, 5.784, 7.835], [3.61, 7.038, 9.535], [2.135, 5.348, 12.37], [0.138, 5.9, 6.221], [1.889, 1.726, 8.292], [4.55, 7.819, 12.262], [4.656, 7.613, 8.402], [2.117, 7.062, 8.895], [1.071, 5.598, 13.574], [7.928, 3.707, 9.545], [2.177, 0.62, 5.616], [10.296, 10.442, 8.898], [7.083, 4.314, 11.939], [1.947, 0.964, 11.78], [8.86, 2.187, 11.412], [8.821, 9.131, 5.539], [3.919, 3.954, 5.969], [5.776, 3.847, 8.017], [0.394, 7.495, 5.871], [2.238, 0.575, 7.225], [6.264, 9.827, 5.356], [5.734, 10.273, 11.292], [7.304, 8.705, 5.984], [3.21, 1.655, 11.026], [0.838, 6.096, 9.207], [10.388, 6.522, 12.931], [8.861, 0.114, 9.643], [6.368, 5.775, 9.923], [3.733, 7.968, 10.859], [2.629, 4.68, 10.971], [7.601, 5.665, 6.067], [6.919, 4.729, 8.82], [8.68, 0.611, 11.195], [5.396, 9.175, 12.414], [7.612, 5.646, 7.689], [3.772, 5.532, 10.173], [9.173, 5.46, 5.62], [9.888, -0.052, 12.057], [2.057, 3.175, 7.608], [10.387, 9.056, 6.027], [0.837, 9.795, 10.017], [5.102, 0.3, 6.013], [6.722, 5.848, 11.508], [5.566, 8.991, 8.362], [1.382, 4.726, 9.92], [0.923, 10.211, 11.596], [8.35, 3.651, 11.123], [7.103, 7.134, 5.53], [5.511, 6.513, 12.312], [1.957, 2.213, 5.194], [9.588, 6.243, 11.558], [1.336, 4.87, 5.71], [5.812, 9.571, 9.838], [8.062, 6.771, 11.677], [3.21, 3.232, 11.371], [10.337, 6.85, 10.254], [2.964, 1.536, 9.449], [7.196, 0.293, 11.686], [4.808, 2.712, 19.189], [5.202, 7.21, 17.167], [8.38, 9.36, 20.672], [1.36, 6.936, 23.013], [7.157, 6.301, 18.62], [8.287, 6.636, 20.906], [8.359, 5.571, 24.489], [10.11, 4.271, 24.118], [4.862, 1.687, 23.016], [4.862, 5.568, 24.485], [10.083, 5.207, 20.484], [3.066, 3.739, 18.955], [1.23, 2.734, 19.177], [8.5, 7.846, 19.264], [6.608, 9.52, 24.115], [6.612, 4.275, 24.116], [8.325, 4.098, 20.65], [6.645, -0.082, 20.391], [6.608, 8.047, 22.723], [10.084, 3.892, 18.926], [1.359, 1.685, 23.017], [1.368, 9.352, 20.686], [1.358, 8.376, 24.538], [8.358, 0.318, 24.492], [4.675, 7.961, 18.969], [10.103, 0.049, 20.442], [10.108, 9.522, 24.116], [3.111, 2.797, 22.732], [10.11, 2.797, 22.73], [8.357, 8.377, 24.535], [4.863, 3.128, 24.542], [2.987, 9.176, 18.684], [2.885, 1.204, 18.773], [5.029, 6.715, 20.64], [1.338, 4.114, 20.697], [4.856, 0.318, 24.488], [10.11, 8.047, 22.726], [3.11, 8.049, 22.726], [1.208, -0.013, 17.018], [8.359, 6.935, 23.011], [3.089, 5.227, 20.419], [10.166, 6.633, 19.125], [4.859, 6.936, 23.011], [3.111, 4.271, 24.118], [1.394, 1.42, 20.859], [1.36, 5.567, 24.486], [3.051, 6.64, 18.978], [6.622, 5.212, 20.374], [2.841, 3.845, 14.636], [6.787, 8.84, 15.924], [1.365, 7.823, 19.249], [1.409, 6.618, 20.936], [8.36, 3.128, 24.542], [6.706, 8.932, 18.756], [10.107, 5.519, 22.53], [1.664, 6.627, 14.713], [8.36, 1.685, 23.018], [4.851, 1.421, 20.755], [1.359, 3.125, 24.546], [3.102, 0.27, 22.531], [8.256, 1.387, 20.815], [3.11, 5.52, 22.532], [10.105, 0.269, 22.533], [3.041, -0.027, 20.442], [4.859, 8.376, 24.539], [6.607, 0.27, 22.532], [8.41, 2.693, 19.084], [4.819, 9.422, 20.483], [1.357, 0.317, 24.49], [6.611, 5.52, 22.528], [6.612, 2.798, 22.729], [3.108, 9.523, 24.116], [2.87, 9.41, 15.401], [6.531, 3.666, 18.929], [2.852, 1.641, 15.509], [4.233, 3.27, 15.709], [6.784, 1.197, 15.783], [0.461, 4.294, 14.312], [1.046, 2.97, 16.964], [1.011, 7.813, 17.19], [3.165, 0.315, 17.04], [10.148, 9.153, 18.882], [6.866, -0.132, 16.916], [7.485, 3.388, 15.505], [10.808, 1.514, 14.597], [7.245, 5.398, 15.707], [6.975, 6.931, 16.739], [8.732, 7.713, 17.107], [0.264, 8.954, 14.874], [4.852, 10.052, 17.209], [4.843, 4.166, 20.688], [5.625, 3.18, 14.608], [8.392, 2.956, 17.038], [8.548, 3.163, 14.202], [4.578, 4.619, 16.71], [6.722, 1.019, 18.631], [1.95, 8.415, 14.278], [4.511, 2.047, 17.142], [1.232, 2.802, 15.217], [8.672, -0.168, 17.065], [10.098, 1.397, 18.998], [10.365, 9.154, 16.782]]}, "run_times": ["melt and quench of 2 cells with the learned potential PET-MAD, 64 runs (174 atoms): 2,181 to 5,642 s each on 4 vCPUs (AMD EPYC, Intel Xeon).", "r²SCAN relaxation, 128 runs (174 atoms): 111 to 949 s each on 16 vCPUs (AMD EPYC, Intel Xeon).", "HSE06 single point, 4 runs (174 atoms): 442 to 530 s each on 16 vCPUs (AMD EPYC)."]}